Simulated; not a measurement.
{"formula": "Mg8B5N10I", "space_group": "Imma", "property": "point defect", "of": {"defect": "Si on B's site", "site": ["B", "8h", 0, 0.0443, 0.6481]}, "method": {"name": "HSE06 supercell at one k-point, with the atoms held where r²SCAN left them after a search in PBEsol, and corrected for its size", "program": "VASP 6.6.1, with our DFT code for the band gap and the permittivities, and pydefect 0.10.1 for the correction"}, "notes": ["Charges from +1 to −1 were calculated, in a supercell of 96 atoms whose images lie 9.9 Å apart. There, at one mean-value k-point, away from Γ, VASP relaxed twelve defect structures with PBEsol, and then, with r²SCAN, the best at each charge that the defect held. A relaxation stops, often at its first step in the second functional, once it is predicted to gain under 4 meV more in the first or 8 meV in the second, and that gain is counted. One that runs out of steps may have up to 50 meV left. The size correction (after Kumagai and Oba) uses a static permittivity of 5.2 to 7.2 by axis. Of three sites it is on the one that is lowest at a charge of +1, by 0.18 and 0.85 eV in PBEsol. Its other charges were started only there, and on another site its levels may differ.", "VASP then ran HSE06 on three of the defect's structures and on the perfect cell, with the atoms held. Those are the states that were stable in r²SCAN or might become so, and the hybrid hasn't tested any other charge. The valence-band top is the perfect cell's highest level, moved by r²SCAN's step from its k-point to the true top, and the gap of 3.9 eV is HSE06's by our DFT code. These values leave out spin–orbit coupling, which hardly changes the ground state's gap.", "Only the nearest neighbours are listed, so longer bonds may be left out.", "The remaining notes are on the crystal's structure and ground state.", "The gap in r²SCAN is typically 20 to 30% too narrow, by our tests."], "caution": "Some of these results are doubtful; see the notes after them.", "values": {"host_band_gap_eV": 3.93, "stable_charges": [1, 0, -1], "transition_levels": [{"charges": "+1/0", "above_valence_band_eV": 2.32, "below_conduction_band_eV": 1.61}, {"charges": "0/-1", "above_valence_band_eV": 3.02, "below_conduction_band_eV": 0.91}]}, "structure": {"cell": {"a": 9.347, "b": 13.526, "c": 11.18}, "sites": [["Mg", "8f", 0.2487, 0, 0], ["Mg", "8g", 0.25, 0.0657, 0.25], ["Mg", "8g", 0.25, 0.6452, 0.25], ["Mg", "8i", 0.2039, 0.25, 0.0252], ["B", "4e", 0, 0.25, 0.8463], ["B", "8h", 0, 0.0443, 0.6481], ["B", "8h", 0, 0.1138, 0.0994], ["N", "8i", 0.1425, 0.25, 0.8492], ["N", "16j", 0.1424, 0.0432, 0.65], ["N", "16j", 0.1431, 0.1152, 0.0972], ["I", "4e", 0, 0.25, 0.4031]], "relaxed_in": "r²SCAN", "starting_structure": "a measured one from the Crystallography Open Database"}, "ground_state": {"method": "r²SCAN", "program": "our DFT code", "energy_above_hull_meV_per_atom": 13, "magnetic_order": "none"}, "notes_on_the_results": {"notes": ["As the Fermi level rises through the gap, the defect's charge goes from +1 to 0, then −1. (+1/0) lies 2.32 eV above the valence-band top and 1.61 eV below the conduction-band bottom. (0/−1) lies 3.02 eV above the valence-band top and 0.91 eV below the conduction-band bottom.", "Counting from the valence-band top, the study from r²SCAN's energies, in the same gap, has (+1/0) at 2.26 eV; (0/−1) at 3.14 eV.", "At a charge of +1, it has 2 N at 1.60 Å, where B had 2 N at 1.33 Å, and lies 0.5 Å off the site. At a charge of 0, with one unpaired electron and 79% of the atoms' spin on one Si and two N, it has 2 N at 1.63 Å, where B had 2 N at 1.33 Å, and lies 0.7 Å off the site. At a charge of −1, it has 2 N at 1.64 Å, where B had 2 N at 1.33 Å, and lies 0.8 Å off the site.", "HSE06 often makes so wide a gap too narrow, by a few tenths of an eV or, in the widest, by over 2 eV, so levels may lie further from one edge or both than is given, and one just inside the true gap may be missed."], "on_the_method": {"known_error": "Twenty donors' levels were 0.13 eV from measured ones on average, but the eight deeper than 0.1 eV were 0.3 off and the worst 1.2."}}, "run_times": {"this_property": ["Our DFT code, HSE06 single point (48 atoms, 2×2×2 k-mesh): 2.1 min on 16 vCPUs (Intel Xeon).", "Our DFT code, r²SCAN single point with band energies (48 atoms, 3×3×3 k-mesh, bands at 4 k-points): 8 s on 16 vCPUs (AMD EPYC).", "Our DFT code, r²SCAN DFPT Γ-point phonons, permittivity and Born charges with their ground state (48 atoms, 16 k-points, further k-points of its own for the field's response): 1.8 min on 16 vCPUs (AMD EPYC).", "pydefect, finite-size charge corrections, 13 runs: 2 to 3 s each on 4 vCPUs (AMD EPYC), summing to 38 s.", "Its runs, timed or not, include those on the perfect crystal, and the semilocal search for the defect's structures."]}}